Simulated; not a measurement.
{"formula": "Cs3Rb3NiF8", "space_group": "R-3m", "property": "refractive index and optical absorption", "method": {"name": "r²SCAN+U by independent particles, moved to HSE06's gap, without excitons, local fields, phonons or spin–orbit coupling", "program": "dft", "known_error": "We have no test on magnets, and in our tests on 54 other crystals with direct gaps over 1.2 eV, it missed the refractive index measured below the gap by 3% on average."}, "notes": ["In a magnet one shift for all transitions is crude, and those within an ion's own shell, which colour many such crystals, are missing.", "The onsets share the error of HSE06's gap. In our tests on 44 magnetic insulators of 3d metals, HSE06 missed the measured gap, mostly an edge of absorption, by 0.7 eV on average, and was usually too wide.", "The remaining notes are on the crystal's structure and ground state.", "In our tests on five chlorides and bromides, the gap in r²SCAN with a U was up to 1.5 eV too narrow. We have tested no fluoride, whose gap may be several eV too narrow.", "r²SCAN+U can choose the wrong magnetic order, or give one to a crystal that really has none."], "caution": "The crystal's structure or ground state is in some doubt; see the notes after the results.", "values": {"refractive_index_at_long_wavelengths": 1.47, "electronic_permittivity": 2.17, "refractive_index_at_589_nm": 1.48, "birefringence_at_long_wavelengths": 0.001, "birefringence_at_589_nm": 0.001, "abbe_number": 72, "onset_of_direct_absorption_at_1_per_μm_eV": 5.96, "onset_above_band_gap_eV": 1.23, "onset_of_direct_absorption_at_10_per_μm_eV": 8.33, "direct_absorption_at_589_nm_per_μm": 0, "efficiency_of_an_ideal_solar_cell_0.5_μm_thick_by_direct_absorption_percent": 0.0}, "structure": {"cell": {"a": 7.861, "c": 19.955}, "sites": [["Cs", "9d", 0.5, 0, 0.5], ["Rb", "9e", 0.5, 0, 0], ["Ni", "3a", 0, 0, 0], ["F", "6c", 0, 0, 0.2568], ["F", "18h", 0.1254, 0.8746, 0.0589]], "relaxed_in": "r²SCAN+U (U = 2.4 eV on Ni)", "starting_structure": "a calculated one from the Alexandria database"}, "ground_state": {"method": "r²SCAN+U", "program": "dft", "energy_above_hull_meV_per_atom": 59, "magnetic_order": "ferromagnetic", "kind_of_order_is_decided_in_this_method": false}, "notes_on_the_results": {"notes": ["Every transition is moved up by 0.62 eV, which makes the least direct gap 4.83 eV, as in HSE06. The band gap in HSE06 is 4.73 eV, and without a phonon or the flip of a spin nothing is absorbed between the two.", "The transition across r²SCAN+U's least direct gap, at Γ, is forbidden or nearly so: its Kane energy 2|p|²/m is under 0.01 eV. The first transition at that point whose mean Kane energy is 1 eV or more lies 1.33 eV higher.", "Direct absorption that is under 1 per μm, but can still matter in a thick piece, begins at the least direct gap of 4.83 eV.", "Some polarisation reaches 1 per μm at 5.88 eV, and at 6.14 eV all of them do, a spread of 0.26 eV. By axis, it is first reached at 6.14 eV across c and 5.88 eV along c.", "Up to 12 eV, the mean ε₂, smoothed by 0.1 eV, has peaks of 0.32 at 7.5 eV, 0.91 at 8.5 eV and 1.7 at 10.6 eV.", "The remaining notes are on the crystal's structure and ground state.", "The magnetic order is undecided, since the lowest states are too close to rank with confidence. The spins lie 7.9 Å or more apart and hardly couple, so they would be paramagnetic at all but the lowest temperatures."]}, "run_times": {"this_property": ["HSE06 single point with band energies (15 atoms, 16 k-points, bands at 3 k-points, spin-polarised): 41 s on 16 vCPUs (Intel Xeon).", "r²SCAN+U single point with independent-particle optics (15 atoms, 128 k-points, 136 bands, k·p interpolation between the k-points, spin-polarised): 51 s on 16 vCPUs (Intel Xeon).", "r²SCAN+U single point with independent-particle optics (15 atoms, 128 k-points, 1 k-point for the optics, 39 empty bands, spin-polarised): 36 s on 16 vCPUs (Intel Xeon).", "Together these used 34 vCPU-minutes."]}}